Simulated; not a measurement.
{"property": "XPS core-level shifts at a defect", "host": "monoclinic HfO₂", "formula": "HfO2", "space_group": "P2_1/c", "defect": "Au on a site of Hf", "symbol": "Au_Hf(-3)", "charge": -3, "series": ["Core-level shifts of the host's atoms around a guest on a site of Hf in monoclinic HfO₂"], "method": "Every value is calculated by DFT, and not measured, in the plane-wave PAW program VASP 6.6.1. The cell has 144 sites, on a lattice from r²SCAN in our DFT code, with one mean-value k-point, a cutoff of 410 eV and the PAW files Au, Hf_sv_GW and O. The start is the lowest state of this charge in an earlier search of many sites, shapes and spins, in r²SCAN and HSE06. Its relaxation is in the meta-GGA r²SCAN, as a closed shell. That state's bonds, charges and core levels are used to choose at most three atoms, within 5.5 Å of the defect. On that structure, r²SCAN, the screened hybrid HSE06 and the GGA PBEsol give each one's binding energy as the difference of two total energies (ΔSCF), without and with a whole core hole. Its electron leaves the cell, the valence electrons relax, and the atoms and the other core electrons are held. The hole has no spin, and there is no spin–orbit coupling. Such an energy holds a constant of the PAW file, so only its shift is given, from a reference in the same supercell. Our own code aligns each cell with the perfect one by its far atoms' core levels, and takes out the potential of a charged defect's images, as Kumagai and Oba's point charges (Phys. Rev. B 89, 195205) in the crystal's calculated static permittivity. Bader charges are from critic2, with the smooth valence density summed in the whole density's basins, so they can differ from all-electron ones. The warm-ups start from neutral atoms' density, which in a charged cell draws a harmless warning from VASP's mixer (BRMIX).", "definitions": "A positive shift is to a higher binding energy. It's that between two peaks of one sample, with one Fermi level, in the limit of few defects. A defect that moves the Fermi level also moves all the peaks together, which isn't counted. A charged defect's own potential is counted, with no screening by free carriers or by a nearby defect of the other sign. The initial-state part is from the Kohn–Sham core level in the ground state, and the screening part is the rest, which is negative where the electrons screen the hole better than at the reference. The final state is the one that an SCF with a closed shell reached, and there are no satellites, widths or intensities. Few atoms lie beside a dilute defect, so a shift doesn't show that its peak could be seen. A small v is a vacancy.", "lab_check": "This method missed its lab check, whose mark was a mean miss of 25%. On 36 shifts of a host's atom with one or two known bonds changed, r²SCAN's mean miss was 0.63 eV, or 56% of the measured shifts' mean size (59% in HSE06 and 52% in PBEsol). Of the 34 that were measured at 0.3 eV or more, it gave 33 the right sign and 1 almost no shift, but it gave the smaller shift of Si–H in silicon the wrong sign. All are lines of O, C, Si, Ge or As, so no metal's line was checked, and none was measured at a lone defect in a bulk crystal. They are of the same bond at a surface, at an interface or in a film, where its strain, screening and charge differ. Our shift was too large in 13 of the 14 where our defect was charged (mostly O–H), and too small in 15 of the 22 where it was neutral. On 6 shifts between two forms of a guest, mostly in heavily doped or implanted samples, r²SCAN's mean miss was 2.55 eV (89%), with every sign right. Most of that miss is from two shifts in SiO₂ between forms of opposite charge, which it made about 2.5 times too large.", "known_error": "In our tests in r²SCAN, a cell about twice as large moved 35 shifts at 16 charged defects by a mean 0.02 eV (1.5% of their mean size) and at most 0.08, and 12 shifts at 6 neutral ones by a mean 0.04 eV (6%) and at most 0.15, at a deep defect in silicon. A cutoff of 600 eV with harder PAW files for the light elements moved 20 shifts by a mean 0.01 eV (0.7%). Like atoms' core levels in the perfect cells differ by up to 0.04 eV, and mostly by under 0.01, so a shift of under 0.1 eV means little. Searching 47 defects again, with three times the random moves, found a state that was over 0.1 eV lower at 5 of their 154 stable charges (3%), all in oxides.", "notes": ["A list of an atom's neighbours stops at twelve or fourteen, and may skip mere contacts, so more atoms can lie within its range of lengths.", "Au's own line isn't given, as this defect is the reference for Au's other forms in this crystal.", "In our tests on a few gas molecules, this PAW file for Hf, with its frozen core, made Hf 4f shifts from the HfO₂ molecule's line about 0.3 eV (19%) larger than all-electron ΔSCF's in PySCF."], "lines": [{"line": "O 1s", "atom": "O3", "which": "the O whose bonds the defect changes most, or one of several such, which is on or near a site of its own, 2.0 Å from the nearest part of the defect", "neighbours_in_r²SCAN": "2 Hf at 1.99 to 2.17 Å, 1 Au at 2.01 Å and 2 O at 2.42 to 2.58 Å", "Bader_charge_in_r²SCAN_e": -1.14, "against": "the line of O on the same kind of site in the perfect crystal", "shift_eV": {"r²SCAN": -0.67, "HSE06": -0.68, "PBEsol": -0.58}, "shift_from_the_mean_line_of_all_its_sites_eV": {"r²SCAN": -0.91, "HSE06": -0.94, "PBEsol": -0.82}, "agreement_between_methods": "The three methods agree on the sign. They span 0.10 eV, or 16% of their mean size.", "parts_in_r²SCAN_eV": {"initial_state": -0.39, "screening": -0.28}, "alignment_and_images_included_in_r²SCAN_eV": -0.55, "reference_sites_in_r²SCAN": [{"share": 0.5, "neighbours": "4 Hf at 2.14 to 2.25 Å", "Bader_charge_e": -1.35, "shift_from_the_mean_eV": 0.24}, {"is_this_atom's": true, "share": 0.5, "neighbours": "3 Hf at 2.04 to 2.14 Å", "Bader_charge_e": -1.29, "shift_from_the_mean_eV": -0.24}]}, {"line": "Hf 4f", "atom": "Hf9", "which": "the Hf whose bonds the defect changes most, or one of several such, which is on or near a site of its own, 2.8 Å from the nearest part of the defect", "neighbours_in_r²SCAN": "7 O at 1.96 to 2.37 Å and 1 Au at 2.81 Å", "Bader_charge_in_r²SCAN_e": 2.6, "against": "the line of Hf in the perfect crystal", "shift_eV": {"r²SCAN": -0.75, "HSE06": -0.75, "PBEsol": -0.74}, "agreement_between_methods": "The three methods agree on the sign. They span 0.01 eV, or 1% of their mean size.", "parts_in_r²SCAN_eV": {"initial_state": -0.62, "screening": -0.13}, "alignment_and_images_included_in_r²SCAN_eV": -0.54, "reference_sites_in_r²SCAN": [{"neighbours": "7 O at 2.04 to 2.25 Å", "Bader_charge_e": 2.65}]}, {"line": "O 1s", "atom": "O5", "which": "of the O at and around the defect, the one with the largest initial-state shift, which is on or near a site of its own, 2.4 Å from the nearest part of the defect", "neighbours_in_r²SCAN": "3 Hf at 2.04 to 2.15 Å", "Bader_charge_in_r²SCAN_e": -1.31, "against": "the line of O on the same kind of site in the perfect crystal", "shift_eV": {"r²SCAN": -1.36, "HSE06": -1.42, "PBEsol": -1.32}, "shift_from_the_mean_line_of_all_its_sites_eV": {"r²SCAN": -1.11, "HSE06": -1.16, "PBEsol": -1.08}, "agreement_between_methods": "The three methods agree on the sign. They span 0.10 eV, or 7% of their mean size.", "parts_in_r²SCAN_eV": {"initial_state": -1.32, "screening": -0.04}, "alignment_and_images_included_in_r²SCAN_eV": -0.54, "reference_sites_in_r²SCAN": [{"is_this_atom's": true, "share": 0.5, "neighbours": "4 Hf at 2.14 to 2.25 Å", "Bader_charge_e": -1.35, "shift_from_the_mean_eV": 0.24}, {"share": 0.5, "neighbours": "3 Hf at 2.04 to 2.14 Å", "Bader_charge_e": -1.29, "shift_from_the_mean_eV": -0.24}]}], "structure_in_r²SCAN": {"shape": "One Au lies between the sites, with 2 O at 1.99 to 2.01 Å and 1 Hf at 2.81 Å. A 7-fold site of Hf is empty, 1.21 Å from the Au.", "largest_force_eV_per_Å": 0.03, "triplet_above_the_closed_shell_at_this_structure_and_k_point_eV": 3.69, "nearest_and_most_shifted_atoms": {"columns": "atom, x, y and z (Å from the defect's middle), Bader charge (e), and initial-state shift (eV; Hf 4f and O 1s) from its own site in the perfect crystal, or for one of the defect's own atoms from its reference", "rows": ["Au1 0.577 -0.079 -0.160 +0.40 –", "O2 0.494 1.873 -0.549 -1.16 -0.30", "O3 0.948 -1.758 0.873 -1.14 -0.39", "O4 -1.286 -1.519 -1.388 -1.29 -1.12", "O5 -2.314 1.303 1.284 -1.31 -1.32", "O6 0.177 0.720 2.361 -1.23 -1.20", "O7 -1.822 -1.606 1.436 -1.28 -1.18", "O8 -1.829 1.242 -1.638 -1.31 -1.19", "Hf9 1.778 -0.409 2.362 +2.60 -0.62", "O10 1.598 -1.931 -2.223 -1.30 -0.44", "O11 2.982 1.230 1.149 -1.37 -0.52", "Hf12 2.322 -2.592 -0.301 +2.60 -0.60", "O13 1.036 0.737 -3.175 -1.31 -0.43", "Hf14 2.322 2.701 -0.289 +2.62 -0.45", "Hf15 -2.712 2.579 -0.256 +2.65 -0.67", "O16 3.398 1.125 -1.483 -1.36 -0.38", "Hf17 -1.031 2.194 2.759 +2.61 -0.88", "Hf18 -3.169 -0.331 2.303 +2.65 -0.78", "O19 0.637 -1.813 3.267 -1.26 -0.73"]}, "primitive_cell_Å": ["5.1136 0.0000 -0.0068", "0.0000 5.1816 0.0000", "-0.8647 0.0000 5.2237"], "supercell_matrix": [[-1, 2, -1], [1, 2, 1], [2, -1, -1]], "nearest_image_Å": 12.4}, "run_times": ["r²SCAN relaxation in VASP, with core levels and a triplet's single point (144 atoms): 987 s on 16 vCPUs (Intel Xeon).", "r²SCAN relaxation of the perfect cell in VASP, with core levels and Bader charges (144 atoms): 341 s on 16 vCPUs (AMD EPYC).", "r²SCAN single point in VASP, and its Bader charges in critic2, 2 runs (144 atoms): 274 to 354 s each on 16 vCPUs (AMD EPYC).", "r²SCAN single points without a core hole and with each, in VASP, from a semilocal warm-up, 3 runs (144 atoms): 580 to 2,159 s each on 16 vCPUs (AMD EPYC, Intel Xeon).", "HSE06 single point without a core hole, in VASP, from a semilocal warm-up, 2 runs (144 atoms): 1,096 to 1,553 s each on 16 vCPUs (Intel Xeon).", "HSE06 single point with a core hole, in VASP, from a semilocal warm-up, 6 runs (144 atoms): 1,254 to 1,686 s each on 16 vCPUs (AMD EPYC, Intel Xeon).", "PBEsol single points without a core hole and with each, in VASP, from a semilocal warm-up, 3 runs (144 atoms): 370 to 549 s each on 16 vCPUs (AMD EPYC).", "PBEsol single point without a core hole, in VASP, from a semilocal warm-up (144 atoms): 222 s on 16 vCPUs (AMD EPYC)."]}